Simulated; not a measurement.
{"formula": "Mg3Ga2", "space_group": "P4/mbm", "property": "electric field gradients and quadrupole couplings", "method": {"name": "r²SCAN", "program": "dft", "known_error": "In our tests on 74 crystals, 83 quadrupole couplings of various elements lay typically 10% from the measured ones, and within 25% four times in five, though small ones can be far off."}, "notes": ["The gradients are for atoms at rest. Vzz is the tensor's principal value of largest size. A coupling is the size of eQVzz/h, for the isotope's tabulated quadrupole moment Q (Stone, IAEA, INDC(NDS)-0833, 2021). A site's number counts its element's sites in the structure's order."], "caution": "Some of these results are doubtful; see the notes after them.", "structure": {"cell": {"a": 7.327, "c": 3.696}, "sites": [["Mg", "2a", 0, 0, 0], ["Mg", "4h", 0.1741, 0.6741, 0.5], ["Ga", "4g", 0.3749, 0.8749, 0]], "relaxed_in": "r²SCAN", "starting_structure": "a calculated one from the Alexandria database"}, "values": {"sites": {"Mg1": {"Vzz_1e21_V_per_m2": 1.29, "asymmetry": 0.0, "isotope": "25Mg", "quadrupole_coupling_size_MHz": 6.2, "highest_NQR_line_MHz": 1.86}, "Mg2": {"Vzz_1e21_V_per_m2": 0.52, "asymmetry": 0.9, "isotope": "25Mg", "quadrupole_coupling_size_MHz": 2.5, "highest_NQR_line_MHz": 0.673}, "Ga": {"Vzz_1e21_V_per_m2": 4.68, "asymmetry": 0.55, "Vzz_axis": "along c", "isotope": "69Ga", "quadrupole_coupling_size_MHz": 19.3, "highest_NQR_line_MHz": 10.1}}}, "ground_state": {"method": "r²SCAN", "program": "dft", "energy_above_hull_meV_per_atom": 37, "magnetic_order": "none"}, "notes_on_the_results": {"notes": ["At Ga, a coarser mesh of k-points changes the gradient by 6%.", "By Löwdin's projections, Ga's p orbital along the axis of Vzz holds 1.00 electrons, and the two across it 1.10 each on average. These counts move charge from anions to cations, so they compare only between sites with like neighbours, and to about 0.03 electron. In our tests an imbalance of under 0.2 electron followed the gradient poorly.", "At Mg1 and Mg2, a coarser mesh of k-points may change the gradient by up to a quarter, or by 0.04 × 10²¹ V/m² where it is small.", "Where the asymmetry is near 1, Vzz's sign and axis say little."]}, "run_times": {"this_property": ["r²SCAN single point with electric field gradients (10 atoms, 1,920 k-points): 14 s on 16 vCPUs (AMD EPYC).", "r²SCAN single point with electric field gradients (10 atoms, 864 k-points): 22 s on 4 vCPUs (AMD EPYC).", "r²SCAN single point (10 atoms, 448 k-points): 18 s on 4 vCPUs (AMD EPYC).", "Together these used 6.4 vCPU-minutes."]}}